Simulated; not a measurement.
{"formula": "LaMgCuP2", "space_group": "P3m1", "property": "large polarons", "method": {"name": "r²SCAN, by Fröhlich's model and Feynman's solution of it, from the band masses, the Born charges and the vibrations at Γ", "program": "dft", "known_error": "In our tests on six simple semiconductors and halides, the electrons' coupling lay within 20% of the value that follows from measurements in five (listed by Devreese, arXiv:cond-mat/0004497) and was half of it in CuCl (whose measured phonon we took from memory), and holes, edges of d or f bands and compounds of Pb, Bi or Po weren't tested."}, "notes": ["Masses are in electron masses, at the polar phonons' energy from each band edge, and α is the Fröhlich coupling. The model leaves out short-range forces, which can trap a carrier whatever its α."], "caution": "Some of these results are doubtful; see the notes after them.", "structure": {"cell": {"a": 4.147, "c": 6.924}, "sites": [["La", "1a", 0, 0, 0], ["Mg", "1b", "1/3", "2/3", 0.4027], ["Cu", "1c", "2/3", "1/3", 0.6588], ["P", "1b", "1/3", "2/3", 0.7597], ["P", "1c", "2/3", "1/3", 0.2787]], "relaxed_in": "r²SCAN", "starting_structure": "a guess, made by putting other elements into another crystal's structure, and relaxing or resizing it with learned potentials"}, "values": {"electron_frohlich_coupling": 0.545, "electron_polaron_binding_meV": 19, "electron_polaron_mass_m_e": 0.62, "hole_frohlich_coupling": 0.496, "hole_polaron_binding_meV": 17, "hole_polaron_mass_m_e": 0.58, "mean_longitudinal_polar_phonon_meV": 34}, "ground_state": {"method": "r²SCAN", "program": "dft", "energy_above_hull_meV_per_atom": 0, "magnetic_order": "none"}, "notes_on_the_results": {"notes": ["ε∞ is 12.03 and ε₀ is 20.1, and 1/ε∞ − 1/ε₀, as a mean over directions, is 0.0334. The longitudinal polar modes that screen most lie between 16 and 49 meV. One mean stands for them only roughly.", "Electrons, at L: the conductivity mass is 0.55, and α uses ⟨√m⟩² = 0.64. Summed over the polar modes, α is 0.54, and with a mean phonon of 34 meV the length √(ħ/2mω) is 13.2 Å. The polaron is bound by 18.6 meV, and its mass is 0.62. With the band's anisotropy, the coupling is taken to add to the polaron's mass as α = 0.65 would in a round band. By direction and band, the masses run from about 0.37 to 2.7 or more, so one mass stands for them only roughly.", "Holes, at Γ: the conductivity mass is 0.53, and α uses ⟨√m⟩² = 0.53, over 2 bands. Summed over the polar modes, α is 0.50, and with a mean phonon of 34 meV the length √(ħ/2mω) is 14.5 Å. The polaron is bound by 17.0 meV, and its mass is 0.58. By direction and band, the masses run from about 0.24 to 1.4 or more, so one mass stands for them only roughly.", "With so narrow a calculated gap, ε∞ and a light band's mass can be far off, and the polarons' values with them.", "The remaining notes are on the crystal's structure and ground state.", "At its size, the gap in r²SCAN is typically 20 to 40% too narrow, by our tests, and can be under half the real one."]}, "run_times": {"this_property": ["r²SCAN DFPT Γ-point phonons, permittivity and Born charges with their ground state (5 atoms, 288 k-points, further k-points of its own for the field's response): 18 s on 16 vCPUs (AMD EPYC).", "r²SCAN single point with band energies, 2 runs (5 atoms, 288 k-points): 10 s (bands at 56 k-points) and 13 s (bands at 98 k-points) on 4 vCPUs (AMD EPYC).", "Together these used 6.3 vCPU-minutes."]}}